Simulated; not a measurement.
{"formula": "RhGa6", "space_group": "C2/c", "property": "orbital make-up of the electronic states", "method": {"name": "r²SCAN, with Löwdin's projections of the states", "program": "our DFT code", "known_error": "In our tests on 61 crystals, our DFT code and VASP agreed within 0.05 eV on a centre and 1 point on a share nine times in ten, but another choice of orbitals often changes a share by 10 to 60% of itself, and typically moves a centre by 0.1 eV, or by 0.3 for an early metal's d and 0.7 for a metal's p."}, "notes": ["Our DFT code projects the states on free atoms' orbitals, made orthogonal by Löwdin's method, and our own script averages over energy, so counts and shares are approximate.", "A shell's centre is the mean energy of the middle 80% of its filled states, over all its element's atoms, and its marks are the means around their 10% and 90% points. Its count includes its share of the bonds, so a formally empty shell has one too.", "Energies are from the Fermi level, and states are counted down to −12 eV, or −17 for Ga 4s and Ga 4p. A shell may have gaps between its marks, so its centre is a mean and needn't be a level. Weight in a distant band can pull a mark far out, and the centre too.", "Densities of states are of both spins, and are converged to about 5%, except beside narrow peaks and in dips. Those at the Fermi level are averaged over about 0.1 eV, so beside a steep edge they take in its tail.", "The rest of the states lies in shells that aren't named, such as most elements' outer s, or in no orbital, as between the atoms. Most metals' empty p shells aren't projected on, so their neighbours' counts and shares take in part of that weight."], "structure": {"cell": {"a": 8.133, "b": 6.364, "c": 8.958, "beta": 100.44}, "sites": [["Rh", "4e", 0, 0.0643, 0.25], ["Ga", "8f", 0.0582, 0.4053, 0.3971], ["Ga", "8f", 0.1533, 0.0791, 0.0073], ["Ga", "8f", 0.1774, 0.2765, 0.7143]], "relaxed_in": "r²SCAN", "starting_structure": "a calculated one from the Alexandria database"}, "values": {"filled_shells": {"Rh 4d": {"electrons_per_atom": 8.4, "centre_eV": -3.2, "lower_mark_eV": -5.3, "upper_mark_eV": -1.4}, "Ga 4s": {"electrons_per_atom": 1.1, "centre_eV": -6.19, "lower_mark_eV": -10.5, "upper_mark_eV": -1.5}, "Ga 4p": {"electrons_per_atom": 1.9, "centre_eV": -4.42, "lower_mark_eV": -9.5, "upper_mark_eV": -0.9}}, "states_at_the_fermi_level_per_eV_per_atom": 0.32, "mean_states_per_eV_per_atom_in_ranges_from_the_fermi_level": {"−1.5 to 0 eV": 0.35, "−0.3 to 0 eV": 0.32, "0 to 0.3 eV": 0.31, "0 to 1.5 eV": 0.33}, "shares_at_the_fermi_level_percent": {"Ga 4p": 55, "Ga 4s": 23, "Rh 4d": 18, "the rest": 3}, "states_at_the_fermi_level_per_eV_per_atom_of_its_element": {"Rh 4d": 0.41, "Ga 4s": 0.084, "Ga 4p": 0.2}}, "ground_state": {"method": "r²SCAN", "program": "our DFT code", "energy_above_hull_meV_per_atom": 82, "magnetic_order": "none"}, "notes_on_the_results": {"notes": ["Within 1.5 eV of the Fermi level the density of states, per eV and atom and averaged over about 0.1 eV, is highest (0.47) at −1.40 eV. Within 1.5 eV of the Fermi level it is lowest (0.30) at +0.45 eV."]}, "run_times": {"this_property": ["Our DFT code, r²SCAN single point with density of states (14 atoms, 196 k-points, 1,352-point k-mesh for the density of states): 39 s on 16 vCPUs (AMD EPYC)."]}}